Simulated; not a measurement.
{"formula": "Cs2NaBi", "space_group": "P6_3/mmc", "property": "phonon spectrum", "method": {"name": "harmonic phonons by finite displacements in r²SCAN+rVV10", "program": "The DFT code for the forces and phonopy 4.13 for the interpolation, with our own scripts for the force constants and sums", "known_error": "In our tests of r²SCAN on insulators without moments, the highest optical frequency at Γ, without any longitudinal shift, was typically 1.3% from the measured one (91 crystals) and the entropy at 298 K 1.2% (62), with nine in ten within about 6 and 4%, but one soft polar mode was 30% too low."}, "notes": ["The force constants are from frozen waves at 4 distinct wavevectors, on a superlattice that is at least 11 Å across.", "The LO–TO splitting is from Born charges and ε∞ found by perturbation theory with r²SCAN.", "The optical frequencies at Γ are without the shift of the longitudinal modes.", "The sums over the modes are given whether or not the crystal survives to each temperature, and leave out anharmonicity and thermal expansion.", "An instability between the calculated wavevectors could be missed, as could a weak one to a uniform strain.", "The Debye temperature is that of a Debye spectrum with the same mean frequency, and can lie far from the usual one, which rests on the sound waves.", "The dispersion's lines are in the reciprocal axes of the conventional cell, and run from Γ up to the wave that doubles the primitive cell. A point with * is interpolated, which is least sure for the lowest branches, and can make a real mode imaginary. At ζ = 0 the longitudinal modes have their shift for that direction.", "The vibrations are calculated without spin–orbit coupling, which can shift them with such heavy atoms.", "The remaining notes are on the crystal's structure and ground state.", "The ground state's two gaps alone don't show whether spin–orbit coupling has inverted the bands.", "Without spin–orbit coupling, the gap in r²SCAN+rVV10 of a compound of Pb, Bi or Po can be far wider than the real one, as it is in PbTe and Bi₂Te₃.", "With spin–orbit coupling a gap in r²SCAN+rVV10 is usually too narrow, unless the bands are inverted, so it needn't be nearer the real one than the gap without."], "values": {"has_imaginary_modes": false, "highest_frequency_cm-1": 141, "optical_frequencies_at_gamma_cm-1": [27, 27, 41, 43, 43, 56, 56, 58, 62, 64, 64, 65, 68, 68, 68, 105, 106, 128, 128, 128, 128], "highest_longitudinal_frequency_at_gamma_cm-1": 141, "frequencies_at_zone_boundary_cm-1": {"A": [17, 17, 17, 17, 26, 26, 50, 50, 50, 50, 64, 64, 66, 66, 66, 66, 70, 70, 105, 105, 128, 128, 128, 128], "M": [29, 30, 33, 36, 40, 43, 45, 48, 51, 56, 57, 58, 59, 60, 61, 64, 68, 74, 110, 113, 126, 127, 132, 134], "L": [31, 31, 34, 34, 43, 43, 44, 44, 52, 52, 59, 59, 60, 60, 63, 63, 71, 71, 112, 112, 127, 127, 133, 133]}, "dispersion_cm-1": {"(ζ, 0, 0)": {"ζ = 0": [0, 0, 0, 27, 27, 41, 43, 43, 56, 56, 58, 62, 64, 65, 68, 68, 68, 71, 105, 106, 128, 128, 128, 141], "ζ = 1/8*": [11, 12, 19, 30, 32, 34, 43, 49, 52, 57, 61, 61, 63, 63, 64, 67, 68, 73, 106, 106, 127, 128, 129, 140], "ζ = 1/4*": [20, 22, 28, 35, 36, 41, 42, 45, 53, 57, 58, 58, 60, 63, 64, 65, 66, 75, 108, 109, 127, 127, 132, 138], "ζ = 3/8*": [27, 27, 30, 39, 41, 42, 42, 49, 51, 54, 57, 58, 59, 63, 63, 63, 67, 75, 110, 112, 127, 127, 132, 135], "ζ = 1/2": [29, 30, 33, 36, 40, 43, 45, 48, 51, 56, 57, 58, 59, 60, 61, 64, 68, 74, 110, 113, 126, 127, 132, 134]}, "(ζ, ζ, 0)": {"ζ = 0": [0, 0, 0, 27, 27, 41, 43, 43, 56, 56, 58, 62, 64, 65, 68, 68, 68, 71, 105, 106, 128, 128, 128, 141], "ζ = 1/6*": [24, 25, 28, 36, 39, 42, 42, 46, 53, 55, 57, 58, 60, 63, 64, 66, 67, 74, 109, 110, 127, 127, 132, 137], "ζ = 1/4*": [31, 32, 33, 35, 40, 41, 45, 48, 50, 54, 55, 57, 61, 62, 65, 68, 68, 70, 110, 113, 128, 128, 131, 133], "ζ = 1/3*": [32, 35, 37, 37, 42, 42, 42, 42, 52, 54, 55, 55, 64, 64, 66, 66, 67, 70, 111, 114, 129, 129, 130, 130], "ζ = 1/2": [29, 30, 33, 36, 40, 43, 45, 48, 51, 56, 57, 58, 59, 60, 61, 64, 68, 74, 110, 113, 126, 127, 132, 134]}, "(0, 0, ζ)": {"ζ = 0": [0, 0, 0, 27, 27, 41, 43, 43, 56, 56, 62, 64, 64, 65, 68, 68, 68, 71, 105, 106, 128, 128, 128, 128], "ζ = 1/8*": [4, 4, 7, 26, 26, 40, 44, 44, 56, 56, 62, 64, 64, 66, 68, 68, 68, 71, 105, 106, 128, 128, 128, 128], "ζ = 1/4*": [9, 9, 14, 24, 24, 36, 46, 46, 54, 54, 62, 65, 65, 67, 68, 68, 68, 71, 105, 106, 128, 128, 128, 128], "ζ = 3/8*": [13, 13, 20, 21, 21, 32, 48, 48, 52, 52, 63, 66, 66, 66, 67, 67, 69, 71, 105, 105, 128, 128, 128, 128], "ζ = 1/2": [17, 17, 17, 17, 26, 26, 50, 50, 50, 50, 64, 64, 66, 66, 66, 66, 70, 70, 105, 105, 128, 128, 128, 128]}}, "density_of_states": {"bin_width_cm-1": 10, "percent_of_modes": [0, 1, 7, 11, 15, 16, 20, 4, 0, 0, 4, 5, 9, 8]}, "mean_frequency_cm-1": 68, "mean_frequency_by_element_cm-1": {"Cs": 52, "Na": 118, "Bi": 52}, "debye_temperature_of_the_mean_frequency_K": 131, "widest_gap_cm-1": 30, "branch_groups": [{"branches": 18, "range_cm-1": [0, 75], "kinetic_energy_percent": {"Cs": 65, "Bi": 33}}, {"branches": 2, "range_cm-1": [105, 114], "kinetic_energy_percent": {"Na": 93}}, {"branches": 4, "range_cm-1": [126, 141], "kinetic_energy_percent": {"Na": 93}}], "zero_point_energy_meV_per_atom": 12.7, "vibrational_free_energy_meV_per_atom": {"50 K": 10, "100 K": -2, "200 K": -43, "298 K": -95, "600 K": -300, "1000 K": -633}, "vibrational_entropy_J_per_K_mol_atoms": {"50 K": 15.4, "100 K": 29.7, "200 K": 46.1, "298 K": 55.9, "600 K": 73.3, "1000 K": 86.0}, "isochoric_heat_capacity_J_per_K_mol_atoms": {"50 K": 18.0, "100 K": 22.7, "200 K": 24.3, "298 K": 24.7, "600 K": 24.9, "1000 K": 24.9}, "isochoric_specific_heat_at_298_K_J_per_g_K": 0.198, "mean_on_site_force_constant_N_per_m": {"Cs": 23, "Na": 20, "Bi": 37}, "rms_displacement_along_one_axis_at_298_K_Å": {"Cs": 0.18, "Na": 0.191, "Bi": 0.15}, "rms_displacement_along_one_axis_at_0_K_Å": {"Cs": 0.053, "Na": 0.082, "Bi": 0.043}, "rms_displacement_by_axis_at_298_K_Å": {"Cs": {"c": 0.171, "perpendicular to c": 0.185}, "Na": {"c": 0.213, "perpendicular to c": 0.179}, "Bi": {"c": 0.166, "perpendicular to c": 0.142}}}, "structure": {"cell": {"a": 5.862, "c": 12.492}, "sites": [["Cs", "4f", "1/3", "2/3", 0.5855], ["Na", "2b", 0, 0, 0.25], ["Bi", "2c", "1/3", "2/3", 0.25]], "relaxed_in": "r²SCAN+rVV10", "starting_structure": "a calculated one from the Open Quantum Materials Database"}, "ground_state": {"method": "r²SCAN+rVV10", "program": "dft", "energy_above_hull_meV_per_atom": 0, "magnetic_order": "none"}, "notes_on_the_results": {"notes": ["The zone's boundary is listed only where a wave doubles the cell. The softest mode there has 49% of its kinetic energy on Cs and 46% on Bi, and moves the atoms mostly perpendicular to c."]}, "run_times": {"this_property": ["r²SCAN+rVV10 single point (8 atoms, 192 k-points): 25 s on 4 vCPUs (Intel Xeon).", "r²SCAN+rVV10 single point, 16 runs: from 10 s (8 atoms, 192 k-points) to 72 s (16 atoms, 96 k-points) on 16 vCPUs, summing to 11 min.", "r²SCAN DFPT permittivity and Born charges with their ground state (8 atoms, 147 k-points, further k-points of its own for the field's response): 21 s on 16 vCPUs (AMD EPYC).", "phonopy, phonon spectrum and thermal properties from given force constants (8 atoms): 1 s on 4 vCPUs (AMD EPYC).", "phonopy, phonon density of states from given force constants (8 atoms): 1 s on 4 vCPUs (AMD EPYC).", "phonopy, phonon dispersion from given force constants (8 atoms): 1 s on 4 vCPUs (AMD EPYC).", "Together these used 3.1 vCPU-hours."]}}